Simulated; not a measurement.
{"what": "the Si 2p and O 1s XPS lines at a defect", "defect": "a regular Si atom, as a place where a carrier may trap itself", "place": "1.1 Å into the amorphous Si₃N₄ from interface 2, Si₃N₄ under SiO₂", "stack": "SiO₂ on Si₃N₄", "model": "The clean cell has 264 atoms and is 11.3 × 11.3 Å in the plane. It repeats 14 Å of amorphous Si₃N₄ and 12 Å of amorphous SiO₂, with no vacuum. The two glasses are one small, fully bonded network, of about 2.8 g/cm³ in the nitride and 2.3 in the oxide. 7% of the nitride's atoms are H, which its band edges and permittivity leave out. The cell is one of 48 networks that were annealed by switching bonds under a model of springs, with 11 H atoms on chosen sorts of site. The learned potential PET-MAD relaxed the lowest, and r²SCAN chose among eight for a low energy, a clean gap and a usual density. The cell was aged until 47 anneals and pushes with PET-MAD proposed nothing that r²SCAN put 0.01 eV lower. r²SCAN then relaxed its atoms and its period. A real interface has many local structures, and this is only one.", "method": "XPS binding energies by ΔSCF in VASP 6.6.1, with plane waves to 420 eV and PAW potentials, in the screened hybrid HSE06, the meta-GGA r²SCAN and the GGA PBEsol, each self-consistent. A binding energy is the total energy with one core electron taken from one atom, less the ground state's, with the atoms held. The valence electrons relax about the hole. The hole is spherical and has no spin, and the other core electrons are frozen, so there are no multiplets, spin–orbit splittings, satellites or widths. The structures were relaxed beforehand in our DFT code's HSE06. The runs have the one k-point (¼, ¼, ¼). The electron leaves the cell, and the hole's periodic images are removed by this study's own solution of Komsa and Pasquarello's model, with the layers' calculated optical permittivities. That leaves a lone hole at its nearest interface, with the thick layer on each side going on for ever, and with any layer of under 8.5 Å between them as it is. No layer has free carriers. The defect has the lowest form that a search found near its site, from starts that were built by rule or proposed by learned potentials. It's named as it was built, and its bonds show what it became. Only a few of the added and near atoms have a hole. Most near ones were picked for a bond to an added atom or for the largest change of their potential in our DFT code, so they aren't typical. Each charge has the spin that a search for lower electronic states found in our DFT code, and keeps it with the hole. Of the charges that stayed at the defect, those given are up to three that HSE06 has lowest as the Fermi level crosses the gap of amorphous Si₃N₄, with the one at its top, and the neutral one of a bare O vacancy. None under −4 was tried, and those over +4 only for some impurities and added protons. The defect's own images are removed by that model too, with static permittivities, and its cell is lined up with the clean stack at the far atoms. The PAW files are H, N, O and Si_GW. VASP's warning from BRMIX comes once, as a charged cell's run starts from neutral atoms' densities, and is harmless there. Where mixing didn't settle, a run went on by direct minimisation, and any error from FEXCP is that first try's.", "known_errors": "Against measurements, this study's HSE06 values (r²SCAN's at metals) were off on average by 0.32 eV (28.4%) in 55 shifts of atoms at interfaces or defects (with the right sign in 50 of the 51 of 0.3 eV or more), 0.33 eV (12.1%) in 16 shifts between layers (with the right sign in 16 of the 16 of 0.3 eV or more) and 0.42 eV (42% of a typical shift of 1 eV) in 38 lines counted from another element's or from a metal's Fermi level. Our marks are 25% with nine right signs in ten for each of the first two groups, and 0.5 eV for the third. By those, the first misses. Without GeO₂'s values, whose miss led us to change Ge's PAW file, the first group was 0.29 eV (26.6%) off, and the first misses. 49 more measured values have no calculated one. A measured peak's assignment to a bonding is itself often inferred, and some were measured on another shell, as Ga's and Ge's 3d. Of the shifts in the first two groups, Si's 36 were 0.20 eV (10.8%) off; O's 12 were 0.50 eV (32.1%) off. As a test of the frozen core, HSE06's shifts between gas molecules were set against all-electron ΔSCF in PySCF: Si 2p was, on average over 5 shifts, 0.26 eV (12%) too large; O 1s was, on average over 15 shifts, 0.02 eV (1%) off. In r²SCAN, a cell of twice the area moved six shifts in three clean stacks by up to 0.04 eV (4% of a shift of 1 eV), and a 4 × 4 mesh of k-points by up to 0.01. A shift between two layers includes this model's interface dipole. Its error can only be judged from the band offsets, which have the functional's own error too. In our DFT code's HSE06 its barrier for holes from amorphous Si₃N₄ into amorphous SiO₂, as a mean over its interfaces, is 0.28 eV (11%) under one laboratory's measurement. Over this study's defects the size checks average 0.02, 0.03 and 0.07 eV at charges 0, ±1 and ±2 (about 9, 3 and 6% of the initial-state changes), though far-reaching forms have none. At ±3 and ±4, where few have one, the correction for the defect's images averages 0.4 eV (25%). No higher charge has one, so those are the least sure. ", "notes": ["With the defect in charge −2, some of its carriers may lie in one of the stack's own traps, and not on the defect."], "conventions": "A shift is positive where the binding energy is higher, and counts from a layer's mean line in the clean stack: Si 2p from that of the amorphous Si₃N₄ and O 1s from that of the amorphous SiO₂. A mean line is that of the layer's regular inner atoms, with their mean initial state and the mean screening of up to three of them. A shift's initial-state part is that of the core's Kohn–Sham level in the ground state, and its final-state part is the rest, which comes from how the hole is screened. Each binding energy is calculated as a difference from the same line in a gas, and put on an absolute scale by the measured Si 2p at 107.3 eV in SiH₄ (as given in Ozaki, arXiv:1607.05544, 2016) and O 1s at 539.9 eV in H₂O (as given in Huang, J. Chem. Theory Comput., 20, 7990, 2024). A shift uses no measured value. The valence edge of amorphous Si₃N₄ is its bulk's, at the layer's middle in the clean stack, in each functional's own bands, and a crystal's includes spin–orbit coupling. Its distance from this cell's last filled level is our DFT code's, with r²SCAN's for PBEsol. A measurement from the Fermi level is higher by that level's height over the edge. An IAO charge is an atom's charge in our DFT code's intrinsic atomic orbitals, in HSE06, without the hole. Atoms keep their numbers in the clean stack. A depth counts from the plane that divides two layers, which an interface's own atoms can lie on either side of. Both interfaces are Si₃N₄ under SiO₂. Added atoms follow the last. A change is an atom's binding energy with the defect, less its own in the clean stack. Places in Å count from the defect's centre, with z across the layers. A size check is what a cell of twice the area, relaxed again, would add to a line's initial-state part, going by the potential at that atom in our DFT code's HSE06. The values don't include it.", "mean_lines_of_the_clean_stack": [{"line": "Si 2p", "layer": "amorphous Si₃N₄", "inner_atoms": 32, "of_which_a_hole_counts_in_the_mean": 3, "shift_eV": "the zero", "Si 2p binding energy from the valence edge of amorphous Si₃N₄, eV": {"HSE06": 100.42, "r²SCAN": 100.98, "PBEsol": 101.09}, "standard_deviation_of_their_initial_state_shifts_in_PBEsol_eV": 0.3, "slope_of_the_layer's_initial_state_shifts_along_z_in_PBEsol_eV_per_nm": 0.0, "part of the line that is screening by the other layers, in the continuum model, eV": 0.04}, {"line": "Si 2p", "layer": "amorphous SiO₂", "inner_atoms": 17, "of_which_a_hole_counts_in_the_mean": 3, "shift_eV": {"HSE06": 1.57, "r²SCAN": 1.61, "PBEsol": 1.51}, "Si 2p binding energy from the valence edge of amorphous Si₃N₄, eV": {"HSE06": 101.99, "r²SCAN": 102.59, "PBEsol": 102.6}, "standard_deviation_of_their_initial_state_shifts_in_PBEsol_eV": 0.21, "slope_of_the_layer's_initial_state_shifts_along_z_in_PBEsol_eV_per_nm": 0.02, "part of the line that is screening by the other layers, in the continuum model, eV": -0.1}, {"line": "O 1s", "layer": "amorphous SiO₂", "inner_atoms": 36, "of_which_a_hole_counts_in_the_mean": 3, "shift_eV": "the zero", "O 1s binding energy from the valence edge of amorphous Si₃N₄, eV": {"HSE06": 530.97, "r²SCAN": 531.64, "PBEsol": 531.89}, "standard_deviation_of_their_initial_state_shifts_in_PBEsol_eV": 0.14, "slope_of_the_layer's_initial_state_shifts_along_z_in_PBEsol_eV_per_nm": 0.02, "part of the line that is screening by the other layers, in the continuum model, eV": -0.1}], "the_same_atoms_in_the_clean_stack": [{"atom": "Si101", "place": "1.1 Å into the amorphous Si₃N₄ from interface 2", "bonds_angstrom": {"O263": 1.602, "O208": 1.618, "O260": 1.656, "N71": 1.691}, "iao_charge": 1.71, "Si 2p shift, eV": {"HSE06": 0.8, "r²SCAN": 0.83, "PBEsol": 0.76}, "parts_of_PBEsol's_shift_eV": {"initial_state": 0.25, "final_state": 0.51}}, {"atom": "O260", "place": "1.0 Å into the amorphous Si₃N₄ from interface 2", "bonds_angstrom": {"Si92": 1.627, "Si101": 1.656}, "bond_angles_degrees": [121], "iao_charge": -0.9, "O 1s shift, eV": {"HSE06": -0.6, "r²SCAN": -0.58, "PBEsol": -0.61}, "parts_of_PBEsol's_shift_eV": {"initial_state": 0.06, "final_state": -0.67}}], "with_the_defect": [{"charge": "−2", "net_spin_moment_mu_B": 0, "place": "1.0 Å into the amorphous Si₃N₄ from interface 2", "new_bonds_angstrom": {"Si92–Si130": 2.37}, "broken_bonds_angstrom": {"N3–Si92": 3.85}, "atoms_with_a_hole": [{"atom": "Si101", "which": "0.0 Å from the defect's centre", "place": "1.0 Å into the amorphous Si₃N₄ from interface 2", "bonds_angstrom": {"O263": 1.626, "O260": 1.627, "O208": 1.649, "N71": 1.707}, "iao_charge": 1.7, "Si 2p shift, eV": {"HSE06": -0.48, "r²SCAN": -0.43, "PBEsol": -0.44}, "parts_of_PBEsol's_shift_eV": {"initial_state": -0.9, "final_state": 0.46}, "change_eV": {"HSE06": -1.27, "r²SCAN": -1.26, "PBEsol": -1.2}, "parts_of_PBEsol's_change_eV": {"initial_state": -1.15, "final_state": -0.05}, "size_check_eV": 0.03}, {"atom": "O260", "which": "1.6 Å from the defect's centre", "place": "0.7 Å into the amorphous Si₃N₄ from interface 2", "bonds_angstrom": {"Si101": 1.627, "Si92": 1.695}, "bond_angles_degrees": [132], "iao_charge": -0.92, "O 1s shift, eV": {"HSE06": -2.49, "r²SCAN": -2.45, "PBEsol": -2.38}, "parts_of_PBEsol's_shift_eV": {"initial_state": -1.58, "final_state": -0.8}, "change_eV": {"HSE06": -1.89, "r²SCAN": -1.87, "PBEsol": -1.77}, "parts_of_PBEsol's_change_eV": {"initial_state": -1.64, "final_state": -0.13}, "size_check_eV": -0.01}], "near_atoms_angstrom": {"Si101": [0.0, 0.0, 0.0], "O263": [0.4, -0.31, -1.55], "O260": [-1.15, 1.12, -0.27], "O208": [1.47, 0.4, 0.63], "N71": [-0.56, -1.07, 1.21], "Si98": [-0.34, -0.36, 2.83], "Si137": [0.38, 0.77, -2.75], "Si112": [2.48, 1.65, 0.33], "Si92": [-2.73, 1.02, -0.85], "N66": [-0.09, 1.35, 2.77], "Si97": [-1.85, -2.3, 1.01], "H93": [-2.75, -0.25, -1.64], "O192": [2.34, 2.04, -1.21], "O258": [-1.94, -2.75, -0.58], "N41": [1.76, 2.83, 1.33], "N46": [2.87, -2.29, 0.08], "O231": [0.49, 2.45, -2.71]}, "PBEsol's initial-state changes of the near atoms' lines, with no hole, eV": {"Si101 2p": -1.15, "O263 1s": -1.14, "O260 1s": -1.64, "O208 1s": -1.11, "N71 1s": -1.03, "Si98 2p": -1.06, "Si137 2p": -0.92, "Si112 2p": -0.9, "Si92 2p": -2.38, "N66 1s": -1.04, "Si97 2p": -1.77, "O192 1s": -0.94, "O258 1s": -1.11, "N41 1s": -0.85, "N46 1s": -0.94, "O231 1s": -0.98}}], "agreement_of_the_functionals_on_the_changes": {"margin": 0.1, "all methods": {"on_each_atom's_sign": {"agree": 2, "disagree": 0}, "on_each_pair's_order": {"agree": 1, "disagree": 0}}, "r²SCAN against HSE06": {"on_each_atom's_sign": {"agree": 2, "disagree": 0}, "on_each_pair's_order": {"agree": 1, "disagree": 0}, "mean_difference": 0.015, "mean_absolute_difference_as_percent_of_the_mean_size": 0.9, "mean_absolute_difference_in_changes_between_atoms_as_percent_of_their_mean_size": 1.6}, "PBEsol against HSE06": {"on_each_atom's_sign": {"agree": 2, "disagree": 0}, "on_each_pair's_order": {"agree": 1, "disagree": 0}, "mean_difference": 0.095, "mean_absolute_difference_as_percent_of_the_mean_size": 6.0, "mean_absolute_difference_in_changes_between_atoms_as_percent_of_their_mean_size": 8.1}}, "median minutes for one hole on 32 CPUs, with each functional starting from the last one's orbitals": {"PBEsol": 3.4, "r²SCAN": 3.9, "HSE06": 16.3}, "run_times": ["single points of the ground state in VASP, in PBEsol, then r²SCAN, then HSE06, 2 runs (264 atoms): 2,281 to 3,114 s each on 32 vCPUs (AMD EPYC, Intel Xeon).", "single points with a core hole in VASP, in PBEsol, then r²SCAN, then HSE06, 13 runs (264 atoms): 1,031 to 1,876 s each on 32 vCPUs (AMD EPYC, Intel Xeon)."]}